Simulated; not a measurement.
{"formula": "LaAcI5", "space_group": "P2_1/m", "property": "relaxed structure and formation energy", "method": {"name": "r²SCAN+rVV10", "program": "our DFT code", "known_error": "On layered crystals in our tests, it missed measured formation enthalpies by 0.08 eV per atom and volumes by 1.9% on average."}, "notes": ["The values with spin–orbit coupling rest on a further run, with no atom moved and the spins started along c. All the others leave it out. In our tests on six compounds, our DFT code and VASP differed by 0.01 eV per atom on average in the coupling's effect on the formation energy.", "The hull is built from a list of measured and predicted phases of these elements, in the same method. Most of those were relaxed by a learned potential and then loosely by DFT, which in a few left the potential's cell as it was.", "A label such as I1 counts that element's sites, in the structure's order.", "The formation energy is relative to double hcp La, fcc Ac and solid I₂.", "Our list of phases has no other structure of this formula, so none was compared.", "Actinium has no stable isotope, so this crystal is radioactive.", "Its gap is called direct or indirect in the zone of the magnetic cell, which is twice as large as the crystal's primitive cell and folds its bands.", "r²SCAN+rVV10 can choose the wrong magnetic order, or give one to a crystal that really has none."], "caution": "Some of these results are doubtful; see the notes after them.", "values": {"formation_energy_eV_per_atom": -1.737, "energy_above_hull_meV_per_atom": 26, "cohesive_energy_eV_per_atom": 3.93, "band_gap_eV": 0.54, "gap_is_direct": false, "least_direct_gap_eV": 0.69, "density_g_per_cm3": 5.71, "volume_Å3_per_atom": 41.58, "magnetic_order": "antiferromagnetic", "kind_of_order_is_decided_in_this_method": false, "net_moment_μB_per_formula_unit": 0.0, "formation_energy_with_spin_orbit_eV_per_atom": -1.719, "band_gap_with_spin_orbit_eV": 0.53, "dimensions_of_bonding": 2, "is_polar": false, "nearest_neighbours_Å": {"La–I": 3.29, "Ac–I": 3.3}, "neighbours": {"La": "8 I (7 at 3.29 to 3.39 and 1 at 4.03 Å)", "Ac": "7 I at 3.30 to 3.48 Å", "I1": "3 La (2 at 3.29 and 1 at 3.39 Å)", "I2": "3 Ac (2 at 3.37 and 1 at 3.48 Å)", "I3": "2 Ac at 3.30 Å (86° apart) and 1 La at 4.03 Å", "I4 and I5": "2 La at 3.29 to 3.30 Å and 1 Ac at 3.33 to 3.36 Å"}, "lowest_mixture_of_other_formulas": [{"formula": "AcI3", "space_group": "P6_3/m", "share_of_atoms": 0.571, "formation_energy_eV_per_atom": -1.845, "structure_is_by_analogy": true}, {"formula": "LaI2", "space_group": "P6_3/mmc", "share_of_atoms": 0.429, "formation_energy_eV_per_atom": -1.654, "structure_is_by_analogy": true}], "energy_above_that_mixture_meV_per_atom": 26}, "structure": {"cell": {"a": 8.78, "b": 4.496, "c": 14.746, "beta": 89.86}, "sites": [["La", "2e", 0.0875, 0.25, 0.1564], ["Ac", "2e", 0.5796, 0.25, 0.6612], ["I", "2e", 0.1449, 0.25, 0.9292], ["I", "2e", 0.3014, 0.25, 0.4934], ["I", "2e", 0.6685, 0.25, 0.2686], ["I", "2e", 0.6467, 0.25, 0.8855], ["I", "2e", 0.9566, 0.25, 0.6831]], "relaxed_in": "r²SCAN+rVV10", "before_relaxation": {"source": "a calculated one from the Alexandria database", "space_group": "P2_1/m", "cell": {"a": 9.559, "b": 4.454, "c": 15.351, "beta": 94.69}, "sites": [["La", "2e", 0.1009, 0.25, 0.1485], ["Ac", "2e", 0.5822, 0.25, 0.6592], ["I", "2e", 0.132, 0.25, 0.9303], ["I", "2e", 0.3146, 0.25, 0.4868], ["I", "2e", 0.6436, 0.25, 0.28], ["I", "2e", 0.6566, 0.25, 0.8783], ["I", "2e", 0.9362, 0.25, 0.6968]]}}, "notes_on_the_results": {"notes": ["DFT reaches this structure both by itself and after a learned potential has taken the relaxation's first steps. No distortion of lower symmetry was looked for, except any that an order of spins or orbitals brings, so the crystal may be unstable against one.", "Through its 8 I, La shares faces with 2 La, edges with 2 La and 2 Ac, and corners with 2 Ac. Through its 7 I, Ac shares edges with 2 La and 4 Ac, and corners with 2 La.", "The strongest bonds, judged by their lengths, form layers, and the shortest contact between those is I–I at 4.03 Å.", "The LaI₂ in the mixture lies 9 meV per atom below a measured form, which is in space group I4/mmm (COD 1529708).", "The magnetic order is undecided, since the lowest states are too close to rank with confidence.", "The gap depends on the order: in r²SCAN+rVV10 and on the same k-points, another state, with a net moment of 1.0 μB per formula unit, has a gap that is 0.21 eV narrower.", "Where a spin is spread over several atoms, as here, the gap in r²SCAN+rVV10 was typically about half of HSE06's in our tests."]}, "run_times": {"relaxation_and_ground_state": ["The learned potential PET-MAD, first guess at the structure, which DFT may not use (14 atoms): 15 s on 4 vCPUs (Intel Xeon).", "Our DFT code, r²SCAN+rVV10 single point, 3 runs (14 atoms): from 1.8 min (24 k-points, light settings) to 4.0 min (16 k-points, spin-polarised) on 4 vCPUs (Intel Xeon), summing to 8.4 min.", "Our DFT code, r²SCAN+rVV10 single point, 25 runs (spin-polarised): from 19 s (14 atoms, 24 k-points, light settings) to 11 min (56 atoms, 8 k-points, light settings) on 16 vCPUs, summing to 42 min.", "Our DFT code, r²SCAN+rVV10 relaxation, 6 runs (spin-polarised): from 68 s (14 atoms, 16 k-points, 2 steps) to 9.1 min (14 atoms, 36 k-points, 11 steps) on 16 vCPUs (Intel Xeon), summing to 26 min.", "Our DFT code, r²SCAN+rVV10 single point with band energies, 4 runs (28 atoms, spin-polarised): from 2.3 min (40 k-points, bands at 22 k-points) to 12 min (40 k-points, bands at 73 k-points) on 16 vCPUs, summing to 20 min.", "Our DFT code, r²SCAN+rVV10+SOC single point with band energies (28 atoms, 18 k-points, bands at 15 k-points): 25 min on 16 vCPUs (AMD EPYC).", "Together these used 31 vCPU-hours."]}}